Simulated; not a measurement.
{"formula": "AgScSe2", "space_group": "R3m", "property": "relaxed structure and formation energy", "method": {"name": "r²SCAN", "program": "dft", "known_error": "On compounds other than oxides and halides in our tests, it missed measured formation enthalpies by 0.06 eV per atom and volumes by 1.6% on average. Its competing phases and elements may have used any of our builds. Put on one zero, their energies agreed within 0.13 meV per atom in nine of ten, but about one magnetic run in fifty ended in another state."}, "notes": ["A learned potential took the relaxation's first steps, and DFT finished it. No distortion of lower symmetry was looked for, except any that an order of spins or orbitals brings, so the crystal may be unstable against one.", "The hull is built from a list of measured and predicted phases of these elements, in the same method. Most of those were relaxed by a learned potential and then loosely by DFT, which in a few left the potential's cell as it was.", "In our tests the cohesive energies of 22 transition metals missed by 0.4 eV per atom on average, and a compound carries its elements' errors in proportion.", "A label such as Se1 counts that element's sites, in the structure's order.", "The formation energy is relative to fcc Ag, hcp Sc (ferromagnetic in r²SCAN, unlike the real metal; the moments lower that metal by about 40 meV per Sc atom) and trigonal Se.", "r²SCAN puts Cu's and Ag's filled d levels too high, so such a compound's gap is typically 0.6 to 1.1 eV too narrow, and can close."], "values": {"formation_energy_eV_per_atom": -1.273, "energy_above_hull_meV_per_atom": 8, "cohesive_energy_eV_per_atom": 4.26, "band_gap_eV": 1.18, "gap_is_direct": false, "least_direct_gap_eV": 1.84, "density_g_per_cm3": 5.42, "volume_Å3_per_atom": 23.79, "magnetic_order": "none", "dimensions_of_bonding": 3, "is_polar": true, "nearest_neighbours_Å": {"Ag–Se": 2.54, "Sc–Se": 2.67}, "neighbours": {"Ag": "4 Se (1 at 2.54 and 3 at 2.76 Å) and 1 Sc at 3.17 Å [AgSe₄, with angles of 91 and 125°]", "Sc": "6 Se (3 at 2.67 and 3 at 2.77 Å) and 1 Ag at 3.17 Å [ScSe₆ octahedron, angles 88 to 94°]", "Se1": "3 Ag at 2.76 Å and 3 Sc at 2.77 Å", "Se2": "1 Ag at 2.54 Å and 3 Sc at 2.67 Å"}, "shortest_distances_of_other_pairs_Å": {"Ag–Ag": 3.93, "Sc–Sc": 3.93}, "lowest_mixture_of_other_formulas": [{"formula": "Sc2Se3", "space_group": "Fddd", "share_of_atoms": 0.625, "formation_energy_eV_per_atom": -1.97, "structure_is_from": "the Materials Project"}, {"formula": "Ag2Se", "space_group": "P2_12_12_1", "share_of_atoms": 0.375, "formation_energy_eV_per_atom": -0.132, "structure_is_from": "the Materials Project"}], "energy_above_that_mixture_meV_per_atom": 8}, "measured": ["Measured on AgScSe2 (orthorhombic, AgErSe2 type, P212121): density 5.33 g/cm³ (X-ray density)."], "structure": {"cell": {"a": 3.925, "c": 21.397}, "sites": [["Ag", "3a", 0, 0, 0], ["Sc", "3a", 0, 0, 0.1481], ["Se", "3a", 0, 0, 0.407], ["Se", "3a", 0, 0, 0.8811]], "relaxed_in": "r²SCAN", "before_relaxation": {"source": "a guess, made by putting other elements into another crystal's structure, and relaxing or resizing it with learned potentials", "space_group": "R3m", "cell": {"a": 3.933, "c": 21.248}, "sites": [["Ag", "3a", 0, 0, 0], ["Sc", "3a", 0, 0, 0.1465], ["Se", "3a", 0, 0, 0.4051], ["Se", "3a", 0, 0, 0.8799]]}}, "notes_on_the_results": {"notes": ["Through its 4 Se, Ag shares a face with 1 Sc, and corners with 6 Ag (Ag–Se–Ag 91°) and 9 Sc. Through its 6 Se, Sc shares a face with 1 Ag, edges with 6 Sc, and corners with 9 Ag.", "Another structure of this formula, one from the Materials Project in space group P-3m1, lies 8 meV per atom below the crystal. That structure has a formation energy of −1.281 eV per atom and 21.8 Å³ per atom, and is listed with 4 atoms in its primitive cell. On its own mesh of k-points, that structure's gap is 1.1 eV in r²SCAN. The Materials Project or the COD lists a sample in that space group.", "The relaxed crystal is itself among the listed phases, one built by analogy with a form of AgScS₂.", "No moments survive from a start with parallel spins.", "The band gap is indirect, from Γ to the zone-boundary point k = (0, 0.5, 1). The least direct gap lies at Γ. Here k is in the reciprocal axes of the conventional cell."]}, "run_times": {"relaxation_and_ground_state": ["The learned potential PET-MAD, first guess at the structure, which DFT may not use (4 atoms): 13 s on 4 vCPUs (AMD EPYC).", "r²SCAN single point, 2 runs (4 atoms): 7 s (108 k-points, spin-polarised) and 8 s (400 k-points) on 4 vCPUs (AMD EPYC).", "r²SCAN relaxation (4 atoms, 108 k-points, 5 steps): 8 s on 4 vCPUs (AMD EPYC).", "r²SCAN single point with band energies, 2 runs (4 atoms, 108 k-points): 7 s (bands at 20 k-points) and 9 s (bands at 80 k-points) on 4 vCPUs (AMD EPYC).", "Together these used 3.5 vCPU-minutes."]}}